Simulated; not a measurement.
{"material": "amorphous Ta₀.₈Al₀.₂O₂.₃ on SiGe₃", "family": "amorphous insulators on silicon, germanium and other cubic channels", "design": {"channel": "SiGe3", "host": "Ta", "guest": "Al", "share": 0.2, "nitrogen": 0}, "what": "one cell of amorphous Ta₀.₈Al₀.₂O₂.₃", "formula": "Al6Ta24O69", "method": "Quenched from the melt with the learned potential PET-MAD, which also gave the vibrations, and relaxed with its cell in r²SCAN (our DFT code). The gap with vibrations is from one snapshot, so its difference from the gap at rest is noisy. A gap is at Γ. It passes over one filled level for every 20 anions, and up to as many empty ones that are spread over fewer than ten atoms. The optical permittivity is from r²SCAN in VASP.", "check_against_measurements": {"summary": "This method failed its check, against internal photoemission from one group on 12 channels and photoemission from seven groups on silicon. Between channels, a change in the insulator's conduction edge over the channel's valence edge was 0.68 eV off (root mean square), where 0.5 was allowed and predicting no change gives 0.70. A change of insulator was 0.69 eV off for electrons, against 0.64, and 0.87 for holes, against 0.92. Without silica, both were about twice as far off as predicting no change. Against internal photoemission, the conduction edges of insulators other than silica lay 0.5 eV too low on silicon, on average, and 0.5 eV too high on germanium. Barriers for holes were 0.7 eV too high on average, and Al₂O₃'s and HfO₂'s on silicon 0.9 to 2.3 eV too high. Nine of the alloy channels weren't compared, SiGe among them. The channel's gap, which the barrier for electrons subtracts, is unchecked, as are the density, the permittivity and the bonds.", "properties": {}}, "caveats": ["By our own rule, a cell is partly crystallised if its cations' strongest Bragg peak is over half a perfect crystal's. Glassy ones have 0.15 to 0.4 of it, and some lie between.", "The hybrid's gaps of these glasses can miss those of real films by about 2 eV either way. Silica's is 9.9 eV against a measured 8.9 (Afanas'ev and Stesmans, 2000)."], "quench_ps": 14.1, "partly_crystallised": false, "density_g_cm3": 6.242, "optical_permittivity_zz": 3.685, "gap_ev": {"r2scan": 4.194, "hse06": 5.278, "dielectric_dependent_pbe0": 6.249, "dielectric_dependent_pbe0_with_vibrations": 5.93}, "cations": {"Al": {"anions_around": 4.167, "median_bond_angstrom": 1.774}, "Ta": {"anions_around": 5.417, "median_bond_angstrom": 1.955}}, "largest_force_left_ev_angstrom": 0.035, "structure_from_learned_potential": {"lattice_angstrom": [[11.423, 0.0, 0.0], [0.0, 11.423, 0.0], [0.0, 0.0, 11.423]], "sites_fractional": [["Al", 0.0725, 0.3968, 0.9404], ["O", 0.9925, 0.1476, 0.518], ["O", 0.9697, 0.9209, 0.3819], ["O", 0.2146, 0.3847, 0.8827], ["Ta", 0.2828, 0.7591, 0.2586], ["Ta", 0.5606, 0.6983, 0.8845], ["Ta", 0.3505, 0.3279, 0.4915], ["Ta", 0.1813, 0.5941, 0.4928], ["O", 0.0182, 0.5348, 0.8964], ["O", 0.6117, 0.0645, 0.8476], ["O", 0.3576, 0.2763, 0.3139], ["Ta", 0.3391, 0.2892, 0.8393], ["O", 0.5212, 0.0559, 0.6308], ["O", 0.6311, 0.8197, 0.9637], ["O", 0.3101, 0.115, 0.1945], ["Ta", 0.6779, 0.3174, 0.5408], ["Ta", 0.6439, 0.1182, 0.995], ["O", 0.1902, 0.8317, 0.7769], ["Al", 0.9625, 0.7518, 0.6431], ["O", 0.3105, 0.4795, 0.4522], ["O", 0.9464, 0.7684, 0.7973], ["O", 0.8913, 0.3273, 0.6099], ["O", 0.9721, 0.906, 0.6203], ["O", 0.26, 0.7253, 0.4191], ["O", 0.4022, 0.4096, 0.1247], ["Al", 0.2644, 0.1462, 0.3451], ["O", 0.1364, 0.8235, 0.2323], ["O", 0.1812, 0.2607, 0.4462], ["Ta", 0.7607, 0.8477, 0.0827], ["Ta", 0.6735, 0.0805, 0.6804], ["Al", 0.3667, 0.0015, 0.1017], ["O", 0.8395, 0.9281, 0.9294], ["O", 0.4829, 0.3663, 0.8438], ["O", 0.0328, 0.3766, 0.1024], ["Ta", 0.3514, 0.0465, 0.6254], ["Ta", 0.8978, 0.9541, 0.7862], ["O", 0.1145, 0.9921, 0.0748], ["Ta", 0.4416, 0.5633, 0.163], ["O", 0.8414, 0.5167, 0.2432], ["O", 0.5988, 0.7222, 0.7164], ["Ta", 0.4286, 0.243, 0.1507], ["O", 0.5929, 0.5353, 0.2543], ["O", 0.2833, 0.6214, 0.6342], ["O", 0.0747, 0.6885, 0.5699], ["O", 0.712, 0.1522, 0.5304], ["O", 0.7518, 0.2364, 0.9298], ["Ta", 0.7018, 0.3894, 0.2303], ["O", 0.1567, 0.0329, 0.3593], ["O", 0.0907, 0.5689, 0.3443], ["O", 0.3464, 0.2281, 0.9922], ["O", 0.493, 0.6367, 0.0338], ["O", 0.7499, 0.9347, 0.6904], ["Ta", 0.9988, 0.512, 0.2211], ["O", 0.7186, 0.0118, 0.096], ["O", 0.6352, 0.6927, 0.453], ["Ta", 0.1589, 0.93, 0.9317], ["Ta", 0.3143, 0.759, 0.7132], ["O", 0.325, 0.1304, 0.7636], ["O", 0.0197, 0.6226, 0.1095], ["O", 0.6192, 0.5498, 0.8678], ["O", 0.3253, 0.3249, 0.6511], ["O", 0.3537, 0.1307, 0.4818], ["O", 0.3663, 0.8823, 0.1945], ["O", 0.1943, 0.9977, 0.5895], ["O", 0.5739, 0.2858, 0.2353], ["O", 0.8273, 0.7057, 0.0059], ["Ta", 0.0538, 0.0001, 0.4995], ["O", 0.9922, 0.1206, 0.2145], ["Ta", 0.6444, 0.3872, 0.9175], ["Al", 0.6069, 0.6857, 0.3041], ["O", 0.3162, 0.9617, 0.9613], ["Ta", 0.6814, 0.6427, 0.5983], ["O", 0.4006, 0.7229, 0.8461], ["Ta", 0.8588, 0.2881, 0.7743], ["O", 0.4536, 0.6921, 0.2825], ["O", 0.4998, 0.0817, 0.093], ["O", 0.5623, 0.2649, 0.0192], ["Ta", 0.0327, 0.9605, 0.226], ["O", 0.6771, 0.4457, 0.0644], ["O", 0.0509, 0.0108, 0.8331], ["Ta", 0.0249, 0.315, 0.4854], ["O", 0.2821, 0.6198, 0.1666], ["O", 0.8359, 0.678, 0.6033], ["O", 0.0905, 0.4485, 0.5461], ["O", 0.7408, 0.3674, 0.3975], ["O", 0.6708, 0.4816, 0.6045], ["O", 0.9083, 0.8793, 0.1555], ["O", 0.1077, 0.7802, 0.9775], ["Al", 0.958, 0.2621, 0.1897], ["O", 0.9955, 0.2918, 0.8592], ["O", 0.9886, 0.3448, 0.326], ["Ta", 0.978, 0.6812, 0.9494], ["O", 0.7902, 0.4245, 0.832], ["O", 0.8101, 0.2826, 0.1721], ["O", 0.8485, 0.1158, 0.7529], ["O", 0.3865, 0.8783, 0.6295], ["O", 0.6787, 0.2616, 0.7126], ["O", 0.52, 0.3202, 0.5033], ["O", 0.6844, 0.7761, 0.2084]]}, "structure_after_r2scan": {"lattice_angstrom": [[11.638, -0.163, 0.085], [-0.163, 11.578, 0.027], [0.085, 0.027, 11.075]], "sites_fractional": [["Al", 0.0738, 0.4032, 0.9437], ["O", 0.0085, 0.1437, 0.5336], ["O", 0.9779, 0.9191, 0.3866], ["O", 0.2144, 0.3885, 0.8863], ["Ta", 0.2799, 0.7607, 0.2546], ["Ta", 0.5607, 0.6937, 0.8838], ["Ta", 0.3412, 0.3365, 0.483], ["Ta", 0.1808, 0.592, 0.5002], ["O", 0.0205, 0.5379, 0.8991], ["O", 0.6221, 0.0585, 0.8515], ["O", 0.3592, 0.2775, 0.3081], ["Ta", 0.3354, 0.2986, 0.831], ["O", 0.5243, 0.057, 0.635], ["O", 0.6397, 0.8103, 0.9596], ["O", 0.3152, 0.1115, 0.1918], ["Ta", 0.6598, 0.3193, 0.5413], ["Ta", 0.6479, 0.1208, 0.9988], ["O", 0.1946, 0.8271, 0.7786], ["Al", 0.96, 0.7462, 0.6461], ["O", 0.3122, 0.4862, 0.44], ["O", 0.9444, 0.7693, 0.8024], ["O", 0.9043, 0.3231, 0.6153], ["O", 0.9751, 0.8981, 0.6209], ["O", 0.2521, 0.7255, 0.4201], ["O", 0.4009, 0.4084, 0.1223], ["Al", 0.2673, 0.1469, 0.3425], ["O", 0.1415, 0.8316, 0.2296], ["O", 0.1858, 0.2596, 0.4393], ["Ta", 0.7617, 0.8489, 0.0846], ["Ta", 0.6775, 0.0804, 0.6784], ["Al", 0.3697, 0.0001, 0.0981], ["O", 0.8395, 0.9281, 0.9285], ["O", 0.4772, 0.3759, 0.8321], ["O", 0.0313, 0.3791, 0.1086], ["Ta", 0.3583, 0.0463, 0.6237], ["Ta", 0.8978, 0.9565, 0.7806], ["O", 0.1155, 0.0011, 0.0713], ["Ta", 0.433, 0.5599, 0.167], ["O", 0.8386, 0.5151, 0.2454], ["O", 0.5882, 0.721, 0.7089], ["Ta", 0.4283, 0.2437, 0.1406], ["O", 0.586, 0.5327, 0.251], ["O", 0.2859, 0.6228, 0.6374], ["O", 0.0706, 0.6747, 0.5812], ["O", 0.7088, 0.1602, 0.5278], ["O", 0.7568, 0.2378, 0.9341], ["Ta", 0.7004, 0.3931, 0.2228], ["O", 0.1573, 0.0373, 0.3568], ["O", 0.0873, 0.5636, 0.3523], ["O", 0.3438, 0.2299, 0.9877], ["O", 0.4957, 0.6263, 0.0335], ["O", 0.7538, 0.939, 0.6802], ["Ta", 0.9944, 0.5098, 0.227], ["O", 0.7143, 0.0085, 0.0992], ["O", 0.6374, 0.6817, 0.4527], ["Ta", 0.1574, 0.9335, 0.9262], ["Ta", 0.3203, 0.76, 0.7172], ["O", 0.3272, 0.1376, 0.7584], ["O", 0.0217, 0.623, 0.1172], ["O", 0.6253, 0.5507, 0.8568], ["O", 0.3127, 0.3329, 0.6486], ["O", 0.3548, 0.1285, 0.4783], ["O", 0.3719, 0.8805, 0.1919], ["O", 0.202, 0.9889, 0.5915], ["O", 0.5749, 0.2859, 0.2223], ["O", 0.8331, 0.7073, 0.0165], ["Ta", 0.0646, 0.9989, 0.5049], ["O", 0.9884, 0.1215, 0.2169], ["Ta", 0.6429, 0.3867, 0.9012], ["Al", 0.5994, 0.6807, 0.3028], ["O", 0.3133, 0.963, 0.9564], ["Ta", 0.6798, 0.6362, 0.6022], ["O", 0.4035, 0.7288, 0.8548], ["Ta", 0.862, 0.2865, 0.7829], ["O", 0.4484, 0.6886, 0.287], ["O", 0.4999, 0.0835, 0.0886], ["O", 0.5589, 0.2636, 0.9996], ["Ta", 0.0336, 0.9647, 0.2254], ["O", 0.6799, 0.4411, 0.0537], ["O", 0.0513, 0.0105, 0.8247], ["Ta", 0.0305, 0.3099, 0.4954], ["O", 0.2797, 0.623, 0.1613], ["O", 0.8313, 0.6775, 0.6093], ["O", 0.1051, 0.4395, 0.5549], ["O", 0.727, 0.3711, 0.3981], ["O", 0.6651, 0.4759, 0.6108], ["O", 0.9066, 0.8857, 0.1593], ["O", 0.1008, 0.7891, 0.9839], ["Al", 0.953, 0.2613, 0.1968], ["O", 0.996, 0.2951, 0.8676], ["O", 0.9827, 0.3415, 0.3368], ["Ta", 0.979, 0.6823, 0.9539], ["O", 0.7939, 0.4246, 0.8253], ["O", 0.809, 0.2849, 0.1765], ["O", 0.8481, 0.1166, 0.7537], ["O", 0.39, 0.8795, 0.6287], ["O", 0.6767, 0.2623, 0.7192], ["O", 0.5067, 0.3197, 0.5042], ["O", 0.6801, 0.7751, 0.2101]]}, "run_times": ["r²SCAN and HSE06 on the channel's crystal in our DFT code (8 atoms): 227 s on 16 vCPUs (AMD EPYC).", "melt, quench and vibrations of the glass with PET-MAD, 6 runs (99 atoms): 953 to 1,958 s each on 4 vCPUs (AMD EPYC, Intel Xeon).", "r²SCAN relaxation of the glass in our DFT code, 6 runs (99 atoms): 158 to 726 s each on 16 vCPUs (AMD EPYC, Intel Xeon).", "levels of the glass in our DFT code, once with HSE06 and twice with dielectric-dependent PBE0, 6 runs (99 atoms): 234 to 569 s each on 16 vCPUs (AMD EPYC, Intel Xeon).", "melt and quench of the insulator on the channel with PET-MAD, 10 runs (223 atoms): 582 to 955 s each on 16 vCPUs (Intel Xeon).", "r²SCAN relaxation of the stack in our DFT code, 10 runs (223 atoms): 179 to 916 s each on 16 vCPUs (AMD EPYC, Intel Xeon)."]}